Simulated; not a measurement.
{"formula": "Ag2HfF6", "space_group": "P2_1/c", "property": "Bader charges", "method": {"name": "r²SCAN, with Bader's analysis of the density", "program": "our DFT code", "known_error": "In our tests on over 100 crystals, our DFT code's and VASP's mean charges of an element differed by 0.01 e in the median, and by about 0.3 e at most, in perchlorates, where our DFT code's match a calculation with all the electrons."}, "notes": ["A Bader charge is not an oxidation state: in a salt it's usually smaller, and in an alloy it also counts how the atoms share the space.", "Our own script averages the atoms' charges, and gives any maximum of the density on a bond between two like atoms of a non-metal or metalloid to those atoms.", "The values leave out spin–orbit coupling.", "The remaining notes are on the crystal's structure and ground state.", "r²SCAN puts Cu's and Ag's filled d levels too high, so such a compound's gap is typically 1 to 2 eV too narrow, and can close."], "caution": "The crystal's structure or ground state is in some doubt; see the notes after the results.", "values": {"mean_charges_e": {"Ag": 0.82, "Hf": 2.9, "F": -0.76}, "mean_basin_volumes_Å3": {"Ag": 20.4, "Hf": 9.7, "F": 15.4}}, "structure": {"cell": {"a": 5.907, "b": 6.039, "c": 9.673, "beta": 118.43}, "sites": [["Ag", "4e", 0.3221, 0.0718, 0.7689], ["Hf", "2a", 0, 0, 0], ["F", "4e", 0.0386, 0.1036, 0.2068], ["F", "4e", 0.2427, 0.7522, 0.6068], ["F", "4e", 0.3122, 0.1788, 0.04]], "relaxed_in": "r²SCAN", "starting_structure": "a calculated one from the Alexandria database"}, "ground_state": {"method": "r²SCAN", "program": "our DFT code", "energy_above_hull_meV_per_atom": 74, "magnetic_order": "none"}, "notes_on_the_results": {"notes": ["The basins leave out 6% of the cell, where the density is under 0.001 electrons per bohr³.", "The remaining notes are on the crystal's structure and ground state.", "The crystal lies 74 meV per atom above another structure of this formula, one built by analogy with a form of K₂HfF₆, in space group C2/c."]}, "run_times": {"this_property": ["Our DFT code, r²SCAN single point with Bader charges (18 atoms, 120 k-points): 18 s on 16 vCPUs (Intel Xeon)."]}}